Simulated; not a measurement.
{"formula": "Ag2GaTeSe4", "space_group": "P1", "property": "plasma frequency and Fermi velocity", "method": {"name": "r²SCAN+rVV10", "program": "The DFT code and BoltzTraP2 26.3.1", "known_error": "In our tests on 28 metals, its plasma frequencies missed the measured ones by 13% in the median and were mostly too high, most of all in the magnets Fe and FeSn, at 1.7 and 2.6 times the measured."}, "notes": ["BoltzTraP2 interpolated the bands from 568 irreducible k-points. The sums over the Fermi surface are at 300 K, without spin–orbit coupling. The plasma frequency is Drude's, unscreened. All electrons are taken to have one mean free path λ, which isn't calculated. Correlations that make electrons heavier are left out."], "structure": {"cell": {"a": 5.645, "b": 6.28, "c": 6.724, "alpha": 109.02, "beta": 109.3, "gamma": 97.01}, "sites": [["Ag", "1a", 0, 0, 0], ["Ag", "1a", 0.0691, 0.778, 0.5781], ["Ga", "1a", 0.6736, 0.2656, 0.5695], ["Te", "1a", 0.6459, 0.503, 0.1189], ["Se", "1a", 0.0475, 0.5747, 0.848], ["Se", "1a", 0.3547, 0.3948, 0.3183], ["Se", "1a", 0.5438, 0.0675, 0.785], ["Se", "1a", 0.8454, -0.0024, 0.3434]], "relaxed_in": "r²SCAN+rVV10", "starting_structure": "a calculated one from the Alexandria database"}, "values": {"plasma_frequency_eV": 1.75, "rms_fermi_velocity_1e5_m_per_s": 2.75, "resistivity_times_mean_free_path_1e-16_ohm_m2": 46.6, "lowest_plasma_frequency_eV": 1.17, "highest_plasma_frequency_eV": 2.2, "resistivity_times_mean_free_path_along_best_axis_1e-16_ohm_m2": 30.6, "resistivity_times_mean_free_path_along_worst_axis_1e-16_ohm_m2": 89.3}, "ground_state": {"method": "r²SCAN+rVV10", "program": "dft", "energy_above_hull_meV_per_atom": 112, "magnetic_order": "none"}, "notes_on_the_results": {"notes": ["The plasma frequency is 2.20 eV at 17° from [1−10], 1.72 at 12° from [111] and 1.17 at 14° from c, with a root mean square of 1.75. On their own k-mesh, these sums have 0.40 states per eV and atom at the Fermi level.", "The resistivity times λ is 30.6 × 10⁻¹⁶ Ω m² at 20° from [1−10], 48.7 at 14° from [111] and 89.3 at 14° from c, with a harmonic mean of 46.6."]}, "run_times": {"this_property": ["r²SCAN+rVV10 single point with band energies, 3 runs (8 atoms, 252 k-points): from 36 s (bands at 196 k-points) to 58 s (bands at 320 k-points) on 16 vCPUs (Intel Xeon), summing to 2.5 min.", "BoltzTraP2, band interpolation and Boltzmann transport, 2 runs (8 atoms, 2 bands): 2 s (196 irreducible k-points) and 3 s (568 irreducible k-points) on 4 vCPUs (AMD EPYC).", "Together these used 40 vCPU-minutes."]}}